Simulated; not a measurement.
{"formula": "Ca3Ta4O12F2", "space_group": "R-3m", "property": "refractive index and optical absorption", "method": {"name": "r²SCAN by independent particles, moved to HSE06's gap, without excitons, local fields, phonons or spin–orbit coupling", "program": "dft", "known_error": "In our tests on 54 crystals with direct gaps over 1.2 eV, it missed the refractive index measured below the gap by 3% on average, while Abbe numbers were about a quarter too high, and absorption near the edge was often only half the measured."}, "notes": ["The onsets share the error of HSE06's gap. In our tests on 35 oxides of early transition metals to which it gave over 4 eV, HSE06's gap was always wider than the measured one, mostly an edge of absorption, by 1.0 eV on average.", "Coordinates of k are in the reciprocal axes of the conventional cell.", "The remaining notes are on the crystal's structure and ground state.", "In a wide-gap oxide of Ti, V, Nb, Ta, Mo or W, the gap in r²SCAN is typically 0 to 15% below the measured edge of absorption, by our tests."], "caution": "Some of these results are doubtful; see the notes after them.", "structure": {"cell": {"a": 7.422, "c": 17.81}, "sites": [["Ca", "9d", 0.5, 0, 0.5], ["Ta", "3b", 0, 0, 0.5], ["Ta", "9e", 0.5, 0, 0], ["O", "18h", 0.1236, 0.8764, 0.6913], ["O", "18h", 0.1302, 0.8698, 0.4415], ["F", "6c", 0, 0, 0.138]], "relaxed_in": "r²SCAN", "starting_structure": "a calculated one from the Materials Project"}, "values": {"refractive_index_at_long_wavelengths": 1.96, "electronic_permittivity": 3.83, "refractive_index_at_589_nm": 2.0, "refractive_index_at_589_nm_by_polarisation": {"across c": 2.02, "along c": 1.96}, "birefringence_at_long_wavelengths": 0.051, "birefringence_at_589_nm": 0.058, "abbe_number": 31, "onset_of_direct_absorption_at_1_per_μm_eV": 5.44, "onset_above_band_gap_eV": 0.34, "onset_of_direct_absorption_at_10_per_μm_eV": 5.94, "direct_absorption_at_589_nm_per_μm": 0, "efficiency_of_an_ideal_solar_cell_0.5_μm_thick_by_direct_absorption_percent": 0.0}, "ground_state": {"method": "r²SCAN", "program": "dft", "energy_above_hull_meV_per_atom": 21, "magnetic_order": "none"}, "notes_on_the_results": {"notes": ["Every transition is moved up by 1.11 eV, which makes the least direct gap 5.37 eV, as in HSE06. The band gap in HSE06 is 5.09 eV, and without phonons nothing is absorbed between the two.", "The transition across r²SCAN's least direct gap, at the zone-boundary point k = (0.5, 0, 0.5), is weak: its Kane energy 2|p|²/m is 0.15 eV, as a mean over polarisations (0.23 across c and 0.00 along c). The first transition at that point whose mean Kane energy is 1 eV or more lies 0.69 eV higher.", "Some polarisation reaches 1 per μm at 5.42 eV, and at 5.52 eV all of them do, a spread of 0.10 eV. By axis, it is first reached at 5.42 eV across c and 5.52 eV along c.", "Up to 12 eV, the mean ε₂, smoothed, has peaks of 11 at 6.6 eV and 3.2 at 10.1 eV.", "Spin–orbit coupling, which is left out, narrows the least direct gap by 0.13 eV, and may move the onsets by as much.", "The remaining notes are on the crystal's structure and ground state.", "Another structure of this formula, one from the Materials Project in space group P4_332, lies 18 meV per atom below the crystal."]}, "run_times": {"this_property": ["HSE06 single point with band energies (21 atoms, 3×3×3 k-mesh, bands at 5 k-points): 26 s on 16 vCPUs (AMD EPYC).", "r²SCAN single point with independent-particle optics, 2 runs (21 atoms, 4×4×4 k-mesh): 20 s (1 k-point for the optics, 71 empty bands) and 7.7 min (97 empty bands) on 4 vCPUs (AMD EPYC).", "Together these used 39 vCPU-minutes."]}}